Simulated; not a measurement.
{"formula": "Zn2Co3O8", "space_group": "P6_3mc", "property": "band gap", "method": {"name": "HSE06, without phonons or spin–orbit coupling", "program": "dft", "known_error": "In our tests on 44 magnetic insulators of 3d metals, HSE06 missed the measured gap, mostly an edge of absorption, by 0.7 eV on average, and was usually too wide."}, "notes": ["Whether the gap is direct is judged in the zone of the magnetic cell, which is twice as large as the crystal's primitive cell and folds its bands.", "The remaining notes are on the crystal's structure and ground state.", "r²SCAN+U can choose the wrong magnetic order, or give one to a crystal that really has none."], "caution": "The crystal's structure or ground state is in some doubt; see the notes after the results.", "values": {"band_gap_eV": 2.32, "gap_type": "indirect", "least_direct_gap_eV": 2.36, "sizes_of_the_largest_moments_within_atomic_spheres_μB": {"Co": 0.82, "O": 0.18}}, "structure": {"cell": {"a": 5.644, "c": 9.217}, "sites": [["Zn", "2b", "1/3", "2/3", 0], ["Zn", "2b", "1/3", "2/3", 0.3957], ["Co", "6c", 0.1639, 0.8361, 0.6812], ["O", "2a", 0, 0, 0.0746], ["O", "2b", "1/3", "2/3", 0.7886], ["O", "6c", 0.1569, 0.8431, 0.2805], ["O", "6c", 0.4815, 0.5185, 0.5659]], "relaxed_in": "r²SCAN+U (U = 2.3 eV on Co)", "starting_structure": "a calculated one from the Materials Project"}, "ground_state": {"method": "r²SCAN+U", "program": "dft", "energy_above_hull_meV_per_atom": 112, "band_gap_eV": 1.34, "magnetic_order": "antiferromagnetic"}, "notes_on_the_results": {"notes": ["The remaining notes are on the crystal's structure and ground state.", "The crystal's relaxation began in space group P1 with 26 atoms in the primitive cell, and ended within 0.03 Å of the higher symmetry of space group P6_3mc.", "Learned potentials relaxed some other structures of this formula and put them higher, and DFT didn't calculate them, so one may still be lower."]}, "run_times": {"this_property": ["HSE06 single point with band energies (52 atoms, 16 k-points, bands at 7 k-points, spin-polarised): 5.9 min on 32 vCPUs (Intel Xeon)."]}}